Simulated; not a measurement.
{"series": "TaCl* → Ta* + Cl* on TaSi₂(10-12)", "what_changes": "the layer that covers the face", "about": "These values are gathered from the members' own records, and the series may have further members that aren't given here. A pair of members is compared in the methods that have both. The methods disagree on it if two put it in opposite orders, each by more than any stated margin, and it's otherwise too close to tell if one is within that margin. Signs are counted likewise. A percentage is null where the mean size is within the margin. Agreement between methods doesn't show that they're right.", "quantities": [{"quantity": "the top above the reactants, in eV", "methods_and_checks": ["Plane-wave PAW DFT. rev-vdW-DF2 made the structures and vibrations, from starts that learned potentials proposed, and r²SCAN+rVV10, optB88-vdW and RPBE are single points on those structures. optB88-vdW is close kin to rev-vdW-DF2, so their agreement shows little. RPBE has no dispersion, so it binds large fragments too weakly, to the slab and to each other. A star marks what is adsorbed. Energies are electronic, with no zero-point energy unless they say so. PET-MAD ran with D3 dispersion. A covered cell keeps its whole layer, and no barrier to getting through that is counted. Against 15 barriers of small molecules on Ru, Rh, Ir and NiAl, derived from measurements (three are those of functionals that match molecular beams, one of them RPBE), the mean absolute error was 0.41 eV (46% of the mean size) in rev-vdW-DF2, 0.50 (55%) in r²SCAN+rVV10, 0.35 (39%) in optB88-vdW and 0.16 (18%) in RPBE. On average rev-vdW-DF2 put the 7 from the gas 0.56 eV (77%) too low, the 5 splittings on the surface 0.29 eV (31%) too low and the 3 recombinations 0.28 eV (22%) too high. In rev-vdW-DF2, 29 differences between them of over 0.2 eV (0.87 on average) were 58% off, and 86% had the right sign. So rev-vdW-DF2 missed our pass mark (0.2 eV and 25%, with differences under 50% off and 85% right in sign). RPBE met it. Trends between faces are barely tested. No measured case had a halogen, a precursor or a large ligand, or was on Mo or a silicide. That check is of clean faces. Among spectators only two values were checked, water's binding among O on Ru and CO's barrier to burning among O on Rh (with 0.44 of a layer, against the measured 0.5), and the mean absolute error was 0.18 eV (20% of the mean size) in rev-vdW-DF2, 0.33 (37%) in r²SCAN+rVV10, 0.18 (21%) in optB88-vdW and 0.27 (30%) in RPBE. These are too few for a pass."], "members": [{"member": "none", "rev-vdW-DF2": 1.61, "r²SCAN+rVV10": 1.75, "optB88-vdW": 1.62, "RPBE": 1.8}, {"member": "Cl*, 8 in the cell, or 5.2 a nm²", "note": "Its own record lists doubts. ", "rev-vdW-DF2": 3.44, "r²SCAN+rVV10": 3.76, "optB88-vdW": 3.47, "RPBE": 3.9}, {"member": "Si*, 24 in the cell, or 15.7 a nm²", "note": "On the lowest proposed path DFT couldn't converge this step's saddle, so the barrier is only an estimate, which may be too high or too low. Its own record lists doubts. ", "rev-vdW-DF2": 0.93, "r²SCAN+rVV10": 1.11, "optB88-vdW": 1.21, "RPBE": 0.71}], "agreement": {"margin": 0.05, "all methods but RPBE": {"on_each_member's_sign": {"agree": 3, "disagree": 0}, "on_each_pair's_order": {"agree": 3, "disagree": 0}}, "all methods": {"on_each_member's_sign": {"agree": 3, "disagree": 0}, "on_each_pair's_order": {"agree": 3, "disagree": 0}}, "r²SCAN+rVV10 against rev-vdW-DF2": {"on_each_member's_sign": {"agree": 3, "disagree": 0}, "on_each_pair's_order": {"agree": 3, "disagree": 0}, "mean_difference": 0.213, "mean_absolute_difference_as_percent_of_the_mean_size": 10.7, "mean_absolute_difference_in_changes_between_members_as_percent_of_their_mean_size": 7.2}, "optB88-vdW against rev-vdW-DF2": {"on_each_member's_sign": {"agree": 3, "disagree": 0}, "on_each_pair's_order": {"agree": 3, "disagree": 0}, "mean_difference": 0.107, "mean_absolute_difference_as_percent_of_the_mean_size": 5.4, "mean_absolute_difference_in_changes_between_members_as_percent_of_their_mean_size": 10.8}, "RPBE against rev-vdW-DF2": {"on_each_member's_sign": {"agree": 3, "disagree": 0}, "on_each_pair's_order": {"agree": 3, "disagree": 0}, "mean_difference": 0.143, "mean_absolute_difference_as_percent_of_the_mean_size": 14.5, "mean_absolute_difference_in_changes_between_members_as_percent_of_their_mean_size": 27.1}}}]}